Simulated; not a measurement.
{"formula": "Sr4MgFe3O12", "space_group": "Im-3m", "property": "Bader charges", "method": {"name": "r²SCAN+U (U = 2.5 eV on Fe), with Bader's analysis of the density", "program": "our DFT code", "known_error": "In our tests on over 100 crystals, our DFT code's and VASP's mean charges of an element differed by 0.01 e in the median, and by about 0.3 e at most, in perchlorates, where our DFT code's match a calculation with all the electrons."}, "notes": ["Sites are numbered by element in the order of the structure's list, and are given only where an element's atoms differ by 0.05 e or more.", "A Bader charge is not an oxidation state: in a salt it's usually smaller, and in an alloy it also counts how the atoms share the space.", "Our own script averages the atoms' charges, and gives any maximum of the density on a bond between two like atoms of a non-metal or metalloid to those atoms.", "Electrons between the atoms, as in an electride, count as an atom's unless the density has a maximum there.", "The remaining notes are on the crystal's structure and ground state.", "r²SCAN+U can choose the wrong magnetic order, or give one to a crystal that really has none."], "caution": "The crystal's structure or ground state is in some doubt; see the notes after the results.", "values": {"mean_charges_e": {"Sr": 1.63, "Mg": 1.76, "Fe": 1.97, "O": -1.18}, "charges_of_unlike_sites_e": {"O1": -1.14, "O2": -1.23}, "mean_basin_volumes_Å3": {"Sr": 15.2, "Mg": 4.4, "Fe": 6.4, "O": 12.1}}, "structure": {"cell": {"a": 7.712}, "sites": [["Sr", "8c", 0.25, 0.25, 0.25], ["Mg", "2a", 0, 0, 0], ["Fe", "6b", 0, 0.5, 0.5], ["O", "12d", 0.25, 0, 0.5], ["O", "12e", 0.2645, 0, 0]], "relaxed_in": "r²SCAN+U (U = 2.5 eV on Fe)", "starting_structure": "a calculated one from the Alexandria database"}, "ground_state": {"method": "r²SCAN+U", "program": "our DFT code", "energy_above_hull_meV_per_atom": 25, "magnetic_order": "ferromagnetic"}, "notes_on_the_results": {"notes": ["The remaining notes are on the crystal's structure and ground state.", "The crystal comes out as a metal with its U, which suits insulators: a U favours moments, and an order of charges or orbitals that would open a gap can be missed."]}, "run_times": {"this_property": ["Our DFT code, r²SCAN+U single point with Bader charges (20 atoms, 8×8×8 k-mesh, spin-polarised): 24 s on 16 vCPUs (AMD EPYC)."]}}